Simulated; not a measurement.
{"property": "binding energies and charge levels of a defect pair", "host": "bulk 2H-MoS₂", "formula": "MoS2", "space_group": "P6_3/mmc", "defect": "Nb on a site of Mo next to Se on a site of S", "symbol": "Nb_Mo–Se_S", "method": "The defects' values and the gaps are calculated by DFT, and not measured. The main ones are the hybrid HSE06's, with r²SCAN's beside them where those were obtained. The program is the DFT code, a plane-wave PAW code, at 420 eV, with one mean-value k-point in each supercell. In every functional the cell is held at the measured lattice, and the host's sites and the distances between them are r²SCAN's. At each charge r²SCAN relaxed many starts in the small cell (sites, bonds made or broken, spins and random moves), and the best of those in the main cell. HSE06 then relaxed the best few at the charges that might be stable, with further starts where a carrier might settle on one atom. Charged cells have Kumagai and Oba's correction (Phys. Rev. B 89, 195205), by our own code, with the static permittivity. Band edges are the perfect crystal's in the same functional, a hybrid's from a coarse mesh plus r²SCAN's change to a fine one, and they aren't shifted to the measured gap. As a check of the size, r²SCAN's lowest structures were relaxed again in the large cell. There is no spin–orbit coupling, dispersion term or vibrational energy. Each run's spin is collinear and fixed. Open shells with no net spin were tried only on dangling bonds in a covalent crystal, or where some moments had turned over by themselves. Holes on separate anions were mostly tried only with parallel spins, so their net spin is undecided.", "known_error": "Against 60 measured levels of pairs, most of them in Si and none a deep one in an oxide, this method's HSE06 missed by 0.09 eV on average and by at most 0.42, so close levels or spins may be in the wrong order, and 14 of the 60 came out metastable or at or beyond a band's edge. Against 18 measured binding energies HSE06 missed by 0.21 eV on average and by at most 0.74, nearly always binding too strongly. Other functionals' values weren't checked against measurements. Levels in wide-gap oxides and nitrides are probably less sure, since they move with the share of exact exchange. The large cell moved about 95% of r²SCAN's levels and bindings by 0.09 eV or less, though it tends to move a layered host's further. Searching 61 defects again, with three times the random moves, found a lower state in HSE06 for 5 of them, by 0.2 to 0.5 eV, and at 7 of 183 stable charges.", "definitions": "The two parts are nearest neighbours of their kinds of site, and an interstitial lies beside its partner or on an atom beside it. A binding energy is the separate parts' energy less the pair's, so it's positive where they attract. At a fixed charge the parts share it in the cheapest way that their counted states allow, which may leave a hole (h⁺) or an electron (e⁻) to the crystal. At a given Fermi level each has its own stable charge, and electrons come and go at that level. A neutral defect is the lowest of its neutral state and its charged ones with their carriers given to the crystal, at the band's edge or self-trapped. Each charge has the lowest sites, shape and spin that were found for it, so a level may join states on unlike sites. Levels are thermodynamic. Stable charges, structures and unlabelled values are HSE06's. A level at or just beyond an edge is of a localised state, and may lie inside the real gap, above all where HSE06's is too narrow. Another functional's values are for the same charges, from its own valence band, and may lie outside its own gap. They're left out where no such state was obtained in it, or its lowest isn't counted. A state isn't counted if a carrier has over 30% of its weight spread on the far half of the atoms, so shallow, hydrogen-like levels are missing, and such a donor or acceptor shows as charged across the gap. Nor is one in which the host breaks down at an extreme charge, by joining its anions with more holes than the parts bring or by further atoms leaving their sites, though most that have a milder charge's shape do count, as do most pairs with v_O at +2. Such states weren't searched in full. A state's energy is its cell's less the perfect cell's, with its electrons exchanged at the valence band's top and no reservoir for its atoms. Its nearest atoms are in Å from its middle. An atom's moment is the spin in its share of the cell, which can be a neighbour's dangling bond's. A small v is a vacancy.", "notes_with_values_in_HSE06_unless_they_name_another_method": ["Some of these results are doubtful; see the notes after them."], "band_gap_eV": {"HSE06": 1.44, "r2SCAN": 1.0}, "binding_energies": {"at_fixed_charge": [{"reaction": "Nb_Mo(-1) + Se_S(0) → Nb_Mo–Se_S(-1)", "binding_eV": {"HSE06": -0.04, "r2SCAN": -0.04, "r2SCAN_in_the_large_cell": -0.03}}], "by_fermi_level_in_HSE06": [{"fermi_level": "the valence band's top", "reaction": "Nb_Mo(-1) + Se_S(0) → Nb_Mo–Se_S(-1)", "binding_eV": {"HSE06": -0.04}}, {"fermi_level": "mid-gap", "reaction": "Nb_Mo(-1) + Se_S(0) → Nb_Mo–Se_S(-1)", "binding_eV": {"HSE06": -0.04}}, {"fermi_level": "the conduction band's bottom", "reaction": "Nb_Mo(-1) + Se_S(0) → Nb_Mo–Se_S(-1)", "binding_eV": {"HSE06": -0.04}}], "between_neutral_defects_in_HSE06": {"binding_eV": {"HSE06": -0.04}, "with_their_carriers_in_the_crystal": ["Nb_Mo–Se_S(-1)", "Nb_Mo(-1)"]}, "further_apart_in_r2SCAN": {"charge": -1, "about": "Some pairings beyond nearest neighbours, on the nearest pair's kinds of site, each relaxed once at its spin, with no search. A negative energy means that it's bound more strongly.", "pairings": [{"sites_apart_Å": 3.98, "energy_above_the_nearest_pair_eV": {"r2SCAN": -0.04}}, {"sites_apart_Å": 4.61, "energy_above_the_nearest_pair_eV": {"r2SCAN": -0.06}}, {"sites_apart_Å": 5.08, "energy_above_the_nearest_pair_eV": {"r2SCAN": -0.03}}]}}, "stable_charges_in_HSE06": [-1], "charge_transition_levels": [], "parts_alone": {"Nb_Mo": {"stable_charges_in_HSE06": [-1], "charge_transition_levels": []}, "Se_S": {"stable_charges_in_HSE06": [0], "charge_transition_levels": []}}, "states": [{"method": "HSE06", "charge": -1, "stable_for_fermi_levels_eV": [0.0, 1.44], "net_spin_μB": 0, "structure": "One Se lies on a 3-fold site of S, with 2 Mo at 2.51 Å, 1 Nb at 2.55 Å and 5 S at 3.16 to 3.24 Å. One Nb lies on a 6-fold site of Mo, with 5 S at 2.43 Å and 1 Se at 2.55 Å. Those two atoms are 2.55 Å apart.", "energy_eV": {"HSE06": -4164.575}, "of_which_Kumagai_Oba_correction_eV": 0.085, "nearest_atoms": ["Se -0.82 -0.47 0.85", "Nb 0.82 0.47 -0.85", "S -0.82 -0.48 -2.38", "S 2.43 -0.47 0.70", "S 2.42 -0.48 -2.42", "S 0.80 2.34 -2.42", "S 0.81 2.35 0.69", "Mo -2.40 0.47 -0.85", "Mo -0.79 -2.32 -0.85", "S -3.97 -0.46 0.68", "S -2.38 -3.22 0.68", "Mo 3.99 0.46 -0.86", "Mo 2.39 3.23 -0.86", "S 0.81 -3.21 0.67", "S -2.38 2.31 0.67", "Mo -0.79 3.23 -0.86", "Mo 2.40 -2.30 -0.86"]}], "search": {"charges_tried": [-3, -2, -1, 0, 1], "r2SCAN_relaxations_in_the_small_cell": 168, "r2SCAN_relaxations_in_the_main_cell": 5, "HSE06_relaxations": 2}, "host_crystal": {"lattice": "measured (Physical Review B 65, 0921051, 2002), with the atoms relaxed in r²SCAN", "primitive_cell_Å": ["3.1690 0.0000 0.0000", "-1.5845 2.7444 0.0000", "0.0000 0.0000 12.3240"], "atoms_Å": ["Mo 0.0000 1.8296 3.0810", "Mo 1.5845 0.9148 9.2430", "S 0.0000 1.8296 7.6898", "S 1.5845 0.9148 4.6342", "S 1.5845 0.9148 1.5278", "S 0.0000 1.8296 10.7962"], "static_permittivity_in_r2SCAN_xx_yy_zz": [14.9, 14.9, 6.0], "supercells": {"small": {"atoms": 72, "nearest_image_Å": 11}, "main": {"atoms": 120, "nearest_image_Å": 12.7, "matrix": [[4, 0, 0], [0, -1, -1], [3, 5, 0]], "k_point": [0.23, 0.27, 0.25]}, "large": {"atoms": 240, "nearest_image_Å": 17.6}}}, "notes_on_the_results": {"notes_with_values_in_HSE06_unless_they_name_another_method": ["Nb_Mo–Se_S(0) has a state whose carrier is too diffuse for this cell (35% of it is on the far half of the atoms), which isn't counted. As the cell gives it, it would be stable by up to 0.08 eV, so a level near that band may be missing.", "Nb_Mo(0) has a state whose carrier is too diffuse for this cell (33% of it is on the far half of the atoms), which isn't counted. As the cell gives it, it would be stable by up to 0.09 eV, so a level near that band may be missing."]}, "run_times": ["search of many r²SCAN relaxations, four at a time, in the small cell, 8 runs (72 atoms): 580 to 1,730 s each on 16 vCPUs (AMD EPYC).", "r²SCAN relaxation, in the main cell, 12 runs: 43 to 124 s each on 8 vCPUs (AMD EPYC, Intel Xeon).", "HSE06 band edges, in the primitive cell (6 atoms): 14 s on 32 vCPUs (AMD EPYC).", "r²SCAN band edges, in the primitive cell, 2 runs (6 atoms): 10 s each on 32 vCPUs (AMD EPYC).", "HSE06 relaxation, in the main cell, 3 runs: 6 to 10 s each on one H100.", "r²SCAN relaxation, in the large cell: 50 s on 32 vCPUs (AMD EPYC).", "r²SCAN relaxation, in the large cell, 2 runs: 5 to 8 s each on one H100."]}